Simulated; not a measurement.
{"formula": "BN", "space_group": "P6_3/mmc", "property": "infrared spectrum", "method": {"name": "r²SCAN+rVV10, from the harmonic vibrations at Γ and the Born charges, with the response to a field in r²SCAN", "program": "dft", "known_error": "In our tests of r²SCAN on 200 measured infrared and Raman lines of 41 crystals, half of the frequencies were within 1.6% and nine in ten within 7%, soft ones worst, but no intensity was compared with a measurement."}, "notes": ["The lines are at their harmonic, transverse frequencies. Stability away from Γ wasn't calculated. Intensities are areas, averaged over directions and for a mole of the formula as it's written. A relative one has the largest as 100, and is null where symmetry forbids the line. Brackets give the direction of the field that is absorbed. Only the main shares of the kinetic energy are given. A line with no motion named may still stretch bonds.", "The remaining notes are on the crystal's structure and ground state.", "The gap in r²SCAN+rVV10 is typically 20 to 30% too narrow, by our tests."], "values": {"infrared_active_lines": 2, "strongest_line_cm-1": 1370, "its_intensity_km_per_mol": 2362, "total_intensity_km_per_mol": 2469, "highest_polar_longitudinal_frequency_cm-1": 1623, "lines": [{"frequency_cm-1": 53, "symmetry": "E2g", "relative_intensity": null, "raman_active": true, "kinetic_energy": "N 56%, B 44%"}, {"frequency_cm-1": 132, "symmetry": "B1g", "relative_intensity": null, "raman_active": false, "kinetic_energy": "N 56%, B 44%"}, {"frequency_cm-1": 758, "symmetry": "A2u (∥ c)", "relative_intensity": 5, "raman_active": false, "kinetic_energy": "B 56%, N 44%"}, {"frequency_cm-1": 820, "symmetry": "B1g", "relative_intensity": null, "raman_active": false, "kinetic_energy": "B 56%, N 44%"}, {"frequency_cm-1": 1370, "symmetry": "E1u (⊥ c)", "relative_intensity": 100, "raman_active": false, "kinetic_energy": "B 56%, N 44%", "motion": "stretches B–N"}, {"frequency_cm-1": 1371, "symmetry": "E2g", "relative_intensity": null, "raman_active": true, "kinetic_energy": "B 56%, N 44%", "motion": "stretches B–N"}]}, "measured": ["The measured highest Raman-active phonon that isn't an LO mode is about 1366 cm⁻¹, by Raman spectroscopy, on a single crystal (Giles et al., arXiv:1705.05971, 2017).", "A measured frequency includes anharmonicity, which a harmonic one leaves out, and a mode that the measurement doesn't see can lie higher.", "Measured on BN (cubic, F-43m): zone-centre LO phonon 1305 cm⁻¹ (polycrystal, Raman scattering).", "Measured on BN (cubic, zinc blende, F-43m): zone-centre LO phonon 1305 cm⁻¹ (298 K, Raman scattering).", "Measured on BN (cubic, F-43m): zone-centre LO phonon 1304 cm⁻¹ (polycrystal, 300 K, Raman)."], "structure": {"cell": {"a": 2.501, "c": 6.525}, "sites": [["B", "2c", "1/3", "2/3", 0.25], ["N", "2d", "1/3", "2/3", 0.75]], "relaxed_in": "r²SCAN+rVV10", "starting_structure": "a measured one from the Crystallography Open Database"}, "ground_state": {"method": "r²SCAN+rVV10", "program": "dft", "energy_above_hull_meV_per_atom": 0, "magnetic_order": "none"}, "notes_on_the_results": {"notes": ["By symmetry, the optical modes are 2E2g, seen in Raman spectra alone; A2u + E1u, seen in infrared spectra alone; and 2B1g, seen in neither.", "The measured lines, matched by symmetry and order, are from Desrat et al. (arXiv:2509.17026; at 300 K) and as quoted by Cai et al. (arXiv:1108.0154).", "The Born charges, as means over directions and each element's atoms, are 2.08 for B and −2.08 for N."]}, "run_times": {"this_property": ["r²SCAN+rVV10 finite-difference Γ-point phonons with their ground state (4 atoms, 324 k-points): 27 s on 4 vCPUs (AMD EPYC).", "r²SCAN DFPT permittivity and Born charges with their ground state (4 atoms, 324 k-points, 400-point k-mesh for the field's response in a reduced basis): 14 s on 4 vCPUs (AMD EPYC).", "Together these used 2.7 vCPU-minutes."]}}